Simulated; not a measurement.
{"material": "A monolayer of In₂SeTe₂ (Te–In–Se–In–Te from the bottom), of α-In₂Se₃'s type", "series": ["Monolayers of α-In₂Se₃'s type, with X–In–Se–In–X from the bottom: the element X changes", "Monolayers of α-In₂Se₃'s type, with Te–X–Se–X–Te from the bottom: the element X changes", "Monolayers of α-In₂Se₃'s type, with Te–In–X–In–Te from the bottom: the element X changes", "Monolayers of α-In₂Se₃'s type, with X–In–Se–In–Te from the bottom: the element X changes", "Monolayers of α-In₂Se₃'s type, with Te–X–Se–In–Te from the bottom: the element X changes"], "method": "Plane-wave PAW DFT in VASP, with static nuclei and a dipole correction, for a free-standing layer. It's relaxed in r²SCAN+rVV10 at 500 eV and 9×9 k-points, and everything is relaxed again in each of r²SCAN, PBEsol and LDA. In PBEsol and LDA, in which some of its forms have small gaps, the energies of its path and forms are instead from single points on those structures, with 18×18 k-points. The polar form's lattice is relaxed. HSE06 gives single points on the r²SCAN+rVV10 structures, at 350 eV and 6×6 k-points. Levels are generalised Kohn–Sham ones, on the mesh and the lines of symmetry, or for HSE06 on its mesh and at the main method's edges and valleys. Spin–orbit coupling is left out unless it's named, and starts with spin were tried in r²SCAN+rVV10. The layer's type of structure is assumed, and it may never have been made in that form. The polar form is tested by shaking it and relaxing it again without symmetry, in one cell. A reversal is the same in every cell, on the polar form's lattice. Its path is a climbing-image elastic band without symmetry, by way of the lowest of several forms that lie midway between the polarities. Any other of those that lies under that band's top gets a band too, and the lowest top, to within 1%, is the barrier. It's tested for a lower way beside it, by its curvatures or, if it's a midway form, by a shake. HSE06's barrier is only the highest of its energies at the summits and wells of r²SCAN+rVV10's path, and not its own saddle's. Real layers switch by nuclei and moving walls, so the barrier gives no coercive field or Curie temperature. The FFT grids are set by hand, so that compared runs share them, and VASP warns wherever one is under its accurate size.", "definitions": "The cell is hexagonal, with 5 atoms. In the polar form the planes are stacked as AbBcA from the bottom, so that the lower metal is fourfold and the upper one sixfold, and reversal swaps those. The polar shift is the middle anion's height over the metals' mean. A metal counts as sixfold if its second distance to that anion is under 1.38 times its first, unless both metals' are over 1.3 times and they have slid over 0.3 of the lattice constant from the stacking AbCaB. The potential's step is the electrostatic potential in the vacuum above less that below, and so is positive where the dipole points up. An electron's vacuum level is that much higher below than above. The polarisation is the dipole per area, which is ε₀ times the step. The barrier is the top of the path over the polar form, with that form's lattice held.", "known_errors": ["Against measurements, r²SCAN+rVV10's mean absolute error, as a share of their mean, is 0.4% for lattice constants (16 values; 8% in changes between like cases, with 15 of 16 the right way; mark met); 21% for polar displacements in the types of NbOI₂ and CuInP₂S₆ (8 values, mostly too low; 33% in changes between like cases, with 5 of 5 the right way; mark missed); 5% for the metals' pairing in NbOI₂'s type (3 values, mostly too high; 16% in changes between like cases, with 3 of 3 the right way; mark met); and it's right on whether one cell is polar, antipolar or centred for 17 of 17 compounds (mark met). The marks are our own, and were set beforehand. Nearly all those measurements are of bulk crystals, and some at room temperature. They don't include the lattices of SnS, SnSe, GeS or GeSe, on which the methods differ far more.", "Polarisations and barriers weren't checked against measurements. In an early sample of these monolayers, r²SCAN+rVV10's barriers differ from the RPA's by 4.6% (4 cases, mostly above, and 8% at worst). A barrier depends steeply on the lattice. Repeats with other shakes and four times the search found no lower form, and moved the relaxed barriers by up to 0.2 meV a cell in SnS, GeSe and In₂Se₃, and 2.5 meV (0.9%) in CuInP₂S₆.", "In an early sample, Quantum ESPRESSO differs from VASP by 0.1% (2 cases, mostly below, and 0.8% at worst) in the polarisation, and 3.0% (2 cases, and 47% at worst) in the barrier. Each such percentage is the sum of the differences' sizes over the sum of the values'. A later case can differ by more than the sample's worst.", "Band edges and gaps weren't checked against measurements. These methods' gaps, HSE06's included, are usually under a free layer's quasiparticle gap."], "doubts": ["Some of these results are doubtful; see the notes after them."], "verdict": {"r²SCAN+rVV10": "The polar form is a local minimum.", "r²SCAN": "The polar form is a local minimum.", "PBEsol": "The polar form is a local minimum.", "LDA": "The polar form is a local minimum.", "methods_agree_on_whether_it_has_a_stable_polar_form": "yes"}, "form_relaxed_from_a_polar_start": {"r²SCAN+rVV10": {"lattice_A": [4.264], "thickness_A": 7.0, "polar_shift_A": 0.452}, "r²SCAN": {"lattice_A": [4.292], "thickness_A": 6.98, "polar_shift_A": 0.453}, "PBEsol": {"lattice_A": [4.251], "thickness_A": 6.97, "polar_shift_A": 0.472}, "LDA": {"lattice_A": [4.209], "thickness_A": 6.93, "polar_shift_A": 0.471}, "r²SCAN+rVV10_bonds_A": ["In: 1 Se at 2.52, 3 Te at 2.83", "In: 3 Te at 2.87, 3 Se at 2.94"], "polarisation_pC_per_m": {"r²SCAN+rVV10": -9.93, "r²SCAN": -9.68, "PBEsol": -9.02, "LDA": -9.3, "HSE06": -10.14}, "potential's_step_V": {"r²SCAN+rVV10": -1.122, "r²SCAN": -1.093, "PBEsol": -1.019, "LDA": -1.051, "HSE06": -1.145}, "gap_eV": {"r²SCAN+rVV10": 1.237, "r²SCAN": 1.266, "PBEsol": 0.891, "PBEsol with spin–orbit coupling": 0.653, "LDA": 0.854, "HSE06": 1.515}, "valence_and_conduction_edges_against_the_vacuum_above_eV": {"r²SCAN+rVV10": [-5.885, -4.648], "r²SCAN": [-5.925, -4.659], "PBEsol": [-5.604, -4.713], "PBEsol with spin–orbit coupling": [-5.311, -4.658], "LDA": [-5.73, -4.876], "HSE06": [-6.067, -4.552]}, "their_places": {"r²SCAN+rVV10": ["Γ", "M"], "PBEsol with spin–orbit coupling": ["Γ", "Γ"], "HSE06": ["Γ", "Γ"]}}, "other_forms'_energies_on_that_lattice_meV_per_cell": {"with sixfold metals and the middle anion centred (AbCaB)": {"r²SCAN+rVV10": 341.9, "r²SCAN": 419.43, "PBEsol": 310.04, "LDA": 275.26, "HSE06": 466.27}, "with both metals fourfold": {"r²SCAN+rVV10": 104.4, "r²SCAN": 99.56}, "polar, but stacked as AbBaC": {"r²SCAN+rVV10": 14.0, "r²SCAN": 12.78, "PBEsol": 16.87, "LDA": 19.2}, "with sixfold metals and the middle anion off-centre": {"PBEsol": 113.84, "LDA": 100.35}}, "other_forms'_energies_on_their_own_lattices_meV_per_cell": {"with sixfold metals and the middle anion centred (AbCaB)": {"r²SCAN+rVV10": 275.89, "r²SCAN": 357.38, "PBEsol": 208.26, "LDA": 162.68}, "with sixfold metals and the middle anion off-centre": {"r²SCAN+rVV10": 95.6, "PBEsol": 80.85, "LDA": 64.06}, "with both metals fourfold": {"r²SCAN+rVV10": 102.19, "r²SCAN": 88.38}, "polar, but stacked as AbBaC": {"r²SCAN+rVV10": 13.86, "r²SCAN": 12.65, "PBEsol": 16.67, "LDA": 18.95}}, "reversal_with_the_lattice_held": {"barrier_meV_per_cell": {"r²SCAN+rVV10": 104.4, "r²SCAN": 99.8, "PBEsol": 113.84, "LDA": 100.35, "HSE06": 111.08}, "methods_agree_that_the_top_is_above_the_polar_form": "yes", "route": {"r²SCAN+rVV10": "By the form with both metals fourfold, which is its top to within 0.5 meV.", "r²SCAN": "By the form with both metals fourfold, which is its top to within 0.5 meV.", "PBEsol": "By the form with sixfold metals and the middle anion off-centre, which is its top to within 0.5 meV.", "LDA": "By the form with sixfold metals and the middle anion off-centre, which is its top to within 0.5 meV."}, "r²SCAN+rVV10_path": {"note": "The second half is the first one's image.", "distance_over_all_atoms_A": [0.0, 0.29, 0.58, 0.88, 1.18, 1.48, 1.78, 2.03, 2.34], "energy_meV_per_cell": [0.0, 5.7, 17.4, 35.9, 56.9, 76.0, 91.8, 101.8, 104.4], "polar_shift_A": [0.45, 0.45, 0.43, 0.39, 0.34, 0.28, 0.19, 0.11, 0.0], "potential's_step_V": [-1.12, -1.13, -1.08, -1.02, -0.91, -0.77, -0.54, -0.29, 0.0], "bonds_at_the_top_A": ["In: 1 Se at 2.58, 1 Te at 2.81, 1 Te at 2.84, 1 Te at 2.88, 2 Se at 3.60"], "largest_force_left_at_the_top_eV_per_A": 0.001}}, "other_forms_in_larger_cells": {"search": "The learned potential PET-MAD relaxed 96 shaken starts in cells of 1×1, 2×1, 1×2, 3×1 and 2×2, on the polar form's lattice. r²SCAN+rVV10 then roughly relaxed its lowest other forms, which can lead back to one that is listed above.", "r²SCAN+rVV10": [{"cell": "3×1", "energy_over_the_polar_form_meV_per_cell": 51.0, "space_group_within_0.1_A": "P1", "size_of_its_step_V": 0.47, "thickness_A": 6.98}, {"cell": "3×1", "energy_over_the_polar_form_meV_per_cell": 49.0, "space_group_within_0.1_A": "C2", "size_of_its_step_V": 0.02, "thickness_A": 7.36}]}, "r²SCAN+rVV10_structure_relaxed_from_a_polar_start": {"cell_A": [[3.693, -2.1321, 0.0], [3.693, 2.1321, 0.0], [0.0, 0.0, 21.0]], "fractional_positions": {"Te": "0.0000 0.0000 0.3334; 0.0000 0.0000 0.6666", "In": "0.3333 0.3333 0.3994; 0.6667 0.6667 0.5962", "Se": "0.3333 0.3333 0.5194"}}, "notes_on_the_results": {"doubts": ["In PBEsol and LDA the gap closes with no polar shift or at the top, so those energies depend more on the k-mesh."]}, "run_times": ["r²SCAN+rVV10 relaxation in VASP, 6 runs (5 atoms): 126 to 639 s each on 8 vCPUs (AMD EPYC, Intel Xeon).", "r²SCAN+rVV10 single point and bands in VASP (5 atoms): 88 s on 16 vCPUs (AMD EPYC).", "r²SCAN+rVV10 relaxation in VASP, 8 runs (5 atoms): 624 to 1,843 s each on 16 vCPUs (AMD EPYC, Intel Xeon).", "r²SCAN+rVV10 elastic band in VASP (5 atoms): 1,157 s on 32 vCPUs (AMD EPYC).", "r²SCAN relaxation in VASP, 5 runs (5 atoms): 90 to 302 s each on 8 vCPUs (AMD EPYC, Intel Xeon).", "r²SCAN single point and bands in VASP (5 atoms): 80 s on 16 vCPUs (Intel Xeon).", "r²SCAN relaxation in VASP, 8 runs (5 atoms): 440 to 936 s each on 16 vCPUs (AMD EPYC, Intel Xeon).", "r²SCAN elastic band in VASP (5 atoms): 1,261 s on 32 vCPUs (AMD EPYC).", "PBEsol relaxation in VASP, 13 runs (5 atoms): 65 to 871 s each on 8 vCPUs (AMD EPYC, Intel Xeon).", "PBEsol single point and bands in VASP (5 atoms): 62 s on 8 vCPUs (AMD EPYC).", "PBEsol single point and bands with spin–orbit coupling in VASP (5 atoms): 209 s on 16 vCPUs (AMD EPYC).", "PBEsol elastic band in VASP (5 atoms): 941 s on 32 vCPUs (AMD EPYC).", "PBEsol single points in VASP, 5 runs (5 atoms): 32 to 123 s each on 8 vCPUs (Intel Xeon).", "PBEsol single points in VASP, 15 runs (5 atoms): 62 to 353 s each on 16 vCPUs (AMD EPYC, Intel Xeon).", "LDA relaxation in VASP, 13 runs (5 atoms): 36 to 595 s each on 8 vCPUs (AMD EPYC, Intel Xeon).", "LDA single point and bands in VASP (5 atoms): 87 s on 8 vCPUs (AMD EPYC).", "LDA elastic band in VASP (5 atoms): 596 s on 32 vCPUs (AMD EPYC).", "LDA single points in VASP, 5 runs (5 atoms): 38 to 117 s each on 8 vCPUs (Intel Xeon).", "LDA single points in VASP, 15 runs (5 atoms): 62 to 167 s each on 16 vCPUs (AMD EPYC, Intel Xeon).", "HSE06 single point in VASP, 3 runs (5 atoms): 168 to 363 s each on 32 vCPUs (AMD EPYC, Intel Xeon).", "r²SCAN+rVV10 single points with spin in VASP (5 atoms): 321 s on 16 vCPUs (Intel Xeon).", "r²SCAN+rVV10 single points with spin in VASP (5 atoms): 289 s on 8 vCPUs (AMD EPYC).", "a search for other forms with the learned potential PET-MAD (20 atoms): 128 s on 16 vCPUs (Intel Xeon).", "r²SCAN+rVV10 relaxation in VASP, 2 runs (15 atoms): 304 to 1,042 s each on 32 vCPUs (AMD EPYC, Intel Xeon).", "r²SCAN+rVV10 single points in VASP (15 atoms): 268 s on 16 vCPUs (Intel Xeon)."]}